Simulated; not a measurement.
{"formula": "Yb5Pb3", "space_group": "P6_3/mcm", "property": "dilute substitutional solute", "of": {"solute": "Al"}, "method": {"name": "r²SCAN supercell, relaxed in a fixed cell and corrected for its strain", "program": "dft", "known_error": "In pure non-magnetic metals, plain r²SCAN missed 22 measured heats of solution by 0.13 eV on average and up to 0.5, 32 changes of volume by 0.6 Å³ and up to 3.8, with transition metals' the worst, and 18 bindings with a vacancy by 0.07 eV and up to 0.2, and all three heats at saturation were 0.3 to 0.7 eV too high; no compound was checked; no magnet was checked in this functional."}, "notes": ["One atom of Al took the place of one of Pb or Yb in a ferromagnetic supercell of 48 atoms that repeats every 11.4 Å, and the atoms were relaxed in the fixed cell. Each of three unlike sites was calculated.", "An element's sites are numbered in the order in which the structure lists them.", "The values leave out spin–orbit coupling.", "The remaining notes are on the crystal's structure and ground state.", "r²SCAN binds trivalent Yb too weakly, by about 0.6 eV for each Yb atom beyond its usual error, and divalent YbCl₂ by 0.4, in our tests against measurement. It also puts Yb's filled 4f levels too high, which narrows the gap of a compound of divalent Yb or closes it."], "caution": "The crystal's structure or ground state is in some doubt; see the notes after the results.", "values": {"replaces": "Pb", "heat_of_solution_from_its_element_eV": 0.51, "chemical_potential_of_the_replaced_atom_for_that_heat_from_its_element_eV": -0.84, "heat_of_solution_at_saturation_eV": 0.98, "change_of_volume_Å3_per_solute_atom": -5.4}, "structure": {"cell": {"a": 9.199, "c": 6.812}, "sites": [["Yb", "4d", "1/3", "2/3", 0], ["Yb", "6g", 0.2742, 0, 0.25], ["Pb", "6g", 0.6223, 0, 0.25]], "relaxed_in": "r²SCAN", "starting_structure": "a measured one from the Crystallography Open Database"}, "ground_state": {"method": "r²SCAN", "program": "dft", "energy_above_hull_meV_per_atom": 0, "magnetic_order": "ferromagnetic", "kind_of_order_is_decided_in_this_method": false}, "notes_on_the_results": {"notes": ["Its heat of solution on Pb is 0.51 eV, counted from fcc Al (space group Fm-3m). That is for the growth of the host that favours the solute most, with a chemical potential, counted from the element at 0 K, of −0.84 eV for Pb, in equilibrium with solid Yb₂Pb from the Materials Project. The heat would be 0.93 eV on Yb2 and 1.08 eV on Yb1, in the growth that favours each. At saturation the heat on Pb is 0.98 eV, with chemical potentials, counted from the elements at 0 K, of −0.47 eV for Al and −0.84 eV for Pb, in equilibrium with solid Yb₂Pb from the Materials Project and solid YbAl₂ from the Materials Project. The higher the heat at saturation, the less dissolves.", "With the Al on Pb, relaxing moves the nearest atoms: 9 Yb by 0.02 Å inwards on average. The Al ends 0.09 Å off the site, and as nearest neighbours has 9 Yb at 3.11 to 3.58 Å. By the cell's stress and the host's bulk modulus, each atom of Al would shrink the crystal by 5.4 Å³, or 17% of a mean atom's volume. The Al has next to no moment. It changes the crystal's net moment by −0.14 μB.", "On Yb2 the Al would change the volume by −11.6 Å³, ends 0.70 Å off the site, and has 4 Pb at 2.95 to 3.02 Å and 2 Yb at 3.38 Å. On Yb1 it would change the volume by −11.9 Å³, and has 8 Yb at 3.27 to 3.68 Å and 6 Pb at 3.38 Å.", "No site between the atoms was calculated. Each cell was relaxed again after the Al had been pushed 0.3 Å off its place, so that no symmetry could hold it. That gained no more than 0.02 eV. A lower form may still have been missed. Zero-point motion and the entropy of vibrations are left out.", "The remaining notes are on the crystal's structure and ground state.", "Learned potentials relaxed some other structures of this formula and put them higher, and DFT didn't calculate them, so one may still be lower.", "The magnetic order is undecided, since the lowest states are too close to rank with confidence. DFT often gives a metal weak moments that the real one lacks, so this one's may not be real.", "Spin–orbit coupling takes the ground state's density of states at the Fermi level from 2.32 to 5.83 per eV per atom. So large a change may come from a sharp peak, and is then unreliable."]}, "run_times": {"this_property": ["Choice of a supercell: 3 s on 16 vCPUs (Intel Xeon).", "r²SCAN single point, 6 runs (spin-polarised): from 79 s (16 atoms, 324 k-points) to 30 min (48 atoms, 108 k-points) on 16 vCPUs (Intel Xeon), summing to 68 min.", "r²SCAN relaxation in a fixed cell, 9 runs (48 atoms, 3×3×3 k-mesh, spin-polarised): from 3.6 min (4 steps) to 19 min (9 steps) on 16 vCPUs (Intel Xeon), summing to 88 min.", "Together these used 41 vCPU-hours.", "Its runs, timed or not, include those on the perfect crystal, but not any shared ones behind its elements' energies and its competing phases."]}}